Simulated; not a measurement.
{"formula": "Mn3GeC", "space_group": "I4/mcm", "property": "pair of antisites", "of": {"defect": "Ge and Mn on each other's sites", "charge": 0}, "method": {"name": "r²SCAN supercell, relaxed in a fixed cell", "program": "dft", "known_error": "It wasn't checked against measurement; in our tests larger cells changed it by up to 0.52 eV, and may change it by more where the two atoms aren't neighbours or leave their sites."}, "notes": ["Two nearby atoms of unlike elements, from among Ge and Mn, were exchanged in a ferrimagnetic supercell of 60 atoms that repeats every 9.3 Å, and all atoms were relaxed in the fixed cell.", "An element's sites are numbered in the order in which the structure lists them.", "The remaining notes are on the crystal's structure and ground state.", "A real form can lie above another if it is made at high pressure or temperature. DFT can also misrank two forms, as r²SCAN puts rutile above anatase, and hcp Co above bcc.", "r²SCAN can give a metal moments that are too large, or that the real one lacks, and can choose the wrong order."], "values": {"energy_to_exchange_two_nearby_atoms_eV": 3.34}, "structure": {"cell": {"a": 5.28, "c": 8.343}, "sites": [["Mn", "4a", 0, 0, 0.25], ["Mn", "8h", 0.1727, 0.6727, 0], ["Ge", "4b", 0, 0.5, 0.25], ["C", "4c", 0, 0, 0]], "relaxed_in": "r²SCAN", "starting_structure": "a measured one from the Crystallography Open Database"}, "ground_state": {"method": "r²SCAN", "program": "dft", "energy_above_hull_meV_per_atom": 27, "magnetic_order": "ferrimagnetic"}, "notes_on_the_results": {"notes": ["The cheapest pair is Ge–Mn2 (2.45 Å), whose exchange takes 3.34 eV.", "The mean distance to the atoms that were nearest to each site goes from 2.55 to 2.58 Å with Mn on Ge's site (7 Mn and 1 Ge, which end at 2.42 to 2.74 Å) and from 1.95 to 2.05 Å with Ge on Mn2's site (2 C).", "The exchanged atoms' moments: Mn −3.3 μB, against +2.0 on its own site. Each is counted in a sphere whose size follows the atom's shortest bond, so part of a change can come from that. It changes the crystal's net moment by −5.40 μB.", "A learned potential (PET-OMat) gave DFT its first guesses, and found no other low minimum by pushing the atoms around this pair, leaving aside any in which it goes back. Also relaxed: Ge–Mn1 (2.64 Å), 0.36 eV higher. That comparison is only on the relaxation's coarser k-points.", "The remaining notes are on the crystal's structure and ground state.", "The crystal lies 27 meV per atom above another structure of this formula, one built by analogy with a form of V₃GeC, in space group Cmcm."]}, "run_times": {"this_property": ["The learned potential PET-OMat, relaxations of a supercell with an antisite pair (60 atoms, 2 defect positions): 31 s on 16 vCPUs (AMD EPYC).", "r²SCAN relaxation in a fixed cell, 4 runs (60 atoms, 3×3×3 k-mesh, spin-polarised): from 2.5 min (5 steps) to 4.0 min (6 steps) on 16 vCPUs (AMD EPYC), summing to 12 min.", "r²SCAN single point, 4 runs (spin-polarised): from 93 s (10 atoms, 1,440 k-points) to 14 min (60 atoms, 240 k-points) on 16 vCPUs (AMD EPYC), summing to 19 min.", "r²SCAN single point (10 atoms, 162 k-points, spin-polarised): 31 s on 4 vCPUs (AMD EPYC).", "Together these used 8.5 vCPU-hours.", "Its runs, timed or not, include those on the perfect crystal."]}}